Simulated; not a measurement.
{"material": "amorphous Si₃₁B₂₆C₂₅H₁₈ at 1.835 g/cm³", "family": "covalent amorphous films", "design": {"base": "Si", "second": "H", "second_percent": 18, "third": "C", "third_percent": 25, "fourth": "B", "fourth_percent": 26, "packing": 77}, "nominal_atomic_percent": {"B": 26.0, "C": 25.0, "H": 18.0, "Si": 31.0}, "method": "One cell of this glass, which learned potentials quenched from the melt and DFT then relaxed. One cell's values scatter about the glass's. Springs hindered gas molecules from forming while it was hot, and where there is Si they also hinder any O from bonding to C or H. The density is an input. So fast a quench leaves far more dangling bonds than a real film has, and the composition may really crystallise or unmix. VASP then calculated the cells in r²SCAN+rVV10 at one k-point, without spin. A cell counts as relaxed if no force is over 0.15 eV/Å. A learned potential proposes how the ions follow a strain or a field, and directions in which it slides are pinned. That can leave one cell's modulus a fifth too high. The moduli are Voigt's averages, an upper bound. Neighbours are counted within 0.4 Å of the sum of their covalent radii but not across four-membered rings, and their means are over the atoms other than hydrogen. The mean bond length averages each kind of bond's median, and leaves out bonds to hydrogen. The formation energy is from the elements' crystals and molecules, whose runs had their own cutoff and k-meshes, with no correction. The electrons' responses are plain r²SCAN's. The spectrum is of independent electrons on a finer mesh, with the empty bands raised by HSE06's shift. The index is at 633 nm, from ε∞ in a finite field, with that spectrum's dispersion. A defect's absorption can pull a cell's index below √ε∞.", "check_against_measurements": {"summary": "Against measurements on deposited films, at their measured densities, this method's mean error, and its root-mean-square error in a change, were: Young's modulus 15% high and 31% (9 cases, and 4 with no value); index 31% high and 76% (10 cases, and 7 with no value); dielectric constant κ 4% low and 23% (13 cases, and 1 with no value). Over amorphous materials of all sorts, they were 1% high and 2% for 50 bond lengths, and 1% high and 13% for 53 coordination numbers. The index did no better than predicting no change. No formation energy or thermal conductivity was compared.", "properties": {"Young's modulus": {"bar": "missed, with an error in a change of 31%, against a bar of 22% and 143% for predicting no change", "least_change_taken_as_resolved": "37%"}, "dielectric constant κ": {"bar": "missed, with an error in a change of 23%, against a bar of 15% and 40% for predicting no change", "least_change_taken_as_resolved": "27%"}, "mean bond length": {"bar": "missed, with an error in a change of 2.7% among films, against a bar of 2% and 22% for predicting no change", "least_change_taken_as_resolved": "4%"}, "mean coordination number": {"bar": "missed, with an error in a change of 13% (15% among films), against a bar of 10% and 69% for predicting no change", "least_change_taken_as_resolved": "17%"}}, "failed": {"refractive index": "an error in a change of 76%, against a bar of 3.5% and 18% for predicting no change"}}, "atoms_in_the_cell": {"B": 29, "C": 29, "H": 21, "Si": 35}, "density_g_per_cm3": 1.835, "youngs_modulus_gpa": 69.437, "mean_coordination": 3.903, "mean_bond_length_angstrom": 1.888, "formation_energy_ev_per_atom": 0.262, "pressure_gpa": -2.696, "bulk_modulus_gpa": 50.354, "shear_modulus_gpa": 27.334, "hse06_gap_between_levels_at_gamma_ev": 0.455, "failures": ["It gave no response to a field. Its gap in r²SCAN is under 0.25 eV, which is too narrow for a finite field."], "structure_from_the_learned_potential": {"cubic_cell_side_angstrom": 11.466, "positions_angstrom": {"B": [[4.858, 7.309, 6.357], [0.7, 7.809, 9.616], [7.227, 7.542, 9.444], [5.434, 3.767, 10.282], [0.379, 1.043, 8.979], [8.091, 9.528, 8.016], [7.978, 3.715, 7.089], [8.427, 5.3, 9.244], [9.154, 0.588, 9.878], [5.911, 9.855, 9.184], [0.83, 9.794, 8.367], [10.786, 5.833, 9.97], [9.998, 1.234, 7.526], [10.389, 5.588, 6.287], [1.989, 0.642, 9.362], [5.168, 2.533, 3.259], [9.923, 7.739, 5.052], [5.431, 3.255, 8.267], [7.467, 0.021, 7.869], [3.315, 4.612, 9.194], [10.269, 9.695, 9.213], [2.945, 5.425, 7.574], [6.019, 10.908, 6.871], [10.233, 4.301, 0.616], [2.799, 11.184, 8.052], [4.459, 5.909, 8.509], [0.588, 5.899, 7.731], [9.271, 5.425, 10.764], [6.677, 2.833, 3.828]], "C": [[6.325, 10.145, 3.968], [8.513, 3.919, 8.549], [2.462, 3.961, 8.018], [7.107, 4.733, 6.265], [9.111, 9.027, 4.759], [9.626, 9.267, 7.838], [5.016, 4.543, 9.032], [0.244, 9.278, 9.703], [4.954, 2.776, 6.827], [9.447, 6.702, 6.118], [4.294, 5.932, 6.859], [8.083, 6.641, 8.512], [0.912, 0.694, 10.49], [6.004, 11.218, 8.402], [3.331, 1.043, 8.682], [11.308, 6.737, 8.81], [1.685, 2.113, 6.204], [9.099, 1.921, 10.666], [10.689, 4.476, 10.592], [5.991, 2.453, 9.532], [9.635, 10.623, 10.322], [0.041, 4.898, 6.746], [6.364, 7.531, 5.749], [10.44, 0.439, 6.094], [8.621, 0.927, 8.346], [7.578, 10.323, 6.739], [7.249, 9.076, 9.241], [11.057, 2.216, 8.257], [1.181, 11.302, 8.075]], "H": [[6.603, 7.077, 10.35], [5.279, 3.968, 11.448], [1.893, 6.293, 7.589], [1.034, 9.023, 7.466], [9.955, 6.587, 10.817], [10.969, 7.567, 4.49], [4.798, 0.339, 10.81], [2.8, 1.228, 0.906], [10.594, 2.925, 4.943], [8.218, 2.67, 6.536], [8.826, 4.791, 4.035], [4.75, 1.682, 2.529], [1.729, 7.449, 10.097], [10.694, 4.984, 1.486], [2.891, 4.816, 10.29], [4.526, 6.936, 9.116], [8.883, 5.412, 0.464], [1.526, 3.166, 0.228], [3.35, 10.166, 7.77], [4.157, 8.281, 6.437], [4.898, 9.485, 9.698]], "Si": [[11.385, 10.371, 1.95], [8.241, 1.85, 3.065], [7.541, 11.107, 2.797], [2.688, 11.279, 4.583], [9.485, 2.423, 0.999], [9.472, 10.257, 6.191], [6.432, 10.463, 0.844], [2.769, 6.454, 1.248], [1.445, 1.722, 0.547], [10.053, 3.149, 9.485], [5.023, 0.901, 9.458], [2.079, 9.993, 2.787], [11.284, 1.263, 2.23], [5.076, 11.077, 5.085], [0.948, 0.398, 6.262], [6.146, 6.71, 3.965], [5.156, 4.497, 6.099], [10.2, 1.583, 4.455], [7.236, 9.142, 5.253], [9.308, 9.578, 2.938], [7.381, 4.597, 4.398], [11.405, 10.571, 11.023], [5.746, 1.838, 5.37], [3.558, 8.391, 2.174], [5.877, 8.849, 2.614], [2.317, 2.201, 4.474], [7.782, 2.348, 9.349], [8.002, 8.303, 1.353], [8.065, 9.69, 10.858], [3.201, 2.406, 7.361], [0.819, 3.362, 7.298], [3.972, 3.894, 4.046], [4.065, 6.016, 3.049], [9.72, 7.399, 7.9], [7.598, 6.427, 6.678]]}}, "structure_relaxed_by_dft": {"cubic_cell_side_angstrom": 11.466, "positions_angstrom": {"B": [[4.901, 7.311, 6.461], [0.574, 7.878, 9.688], [7.198, 7.589, 9.419], [5.3, 3.712, 10.379], [0.402, 1.074, 8.971], [8.047, 9.56, 7.917], [8.163, 3.81, 7.091], [8.384, 5.328, 9.269], [9.107, 0.623, 9.844], [5.829, 9.878, 9.012], [0.793, 9.86, 8.324], [10.752, 5.847, 10.018], [9.948, 1.29, 7.433], [10.383, 5.575, 6.312], [2.051, 0.655, 9.462], [5.158, 1.716, 3.928], [9.803, 7.624, 4.891], [5.414, 3.302, 8.447], [7.421, 0.118, 7.807], [3.245, 4.695, 9.227], [10.206, 9.748, 9.119], [3.004, 5.41, 7.614], [6.131, 11.282, 6.675], [10.238, 4.282, 0.656], [2.755, 11.265, 7.96], [4.397, 5.928, 8.592], [0.592, 5.933, 7.799], [9.225, 5.444, 10.776], [6.63, 2.723, 4.115]], "C": [[6.323, 10.135, 3.937], [8.504, 3.938, 8.595], [2.475, 3.947, 8.051], [7.165, 4.719, 6.296], [9.123, 9.009, 4.713], [9.585, 9.267, 7.773], [5.016, 4.589, 9.182], [0.2, 9.363, 9.657], [5.005, 2.797, 6.991], [9.458, 6.698, 6.097], [4.31, 5.932, 6.862], [8.074, 6.672, 8.524], [0.937, 0.756, 10.496], [5.96, 11.253, 8.305], [3.315, 1.035, 8.729], [11.257, 6.77, 8.854], [1.778, 2.15, 6.139], [9.095, 1.917, 10.673], [10.657, 4.483, 10.625], [6.002, 2.44, 9.647], [9.584, 10.659, 10.255], [0.009, 4.889, 6.859], [6.376, 7.523, 5.746], [10.445, 0.485, 6.04], [8.605, 0.984, 8.292], [7.612, 10.417, 6.648], [7.183, 9.12, 9.134], [11.059, 2.187, 8.255], [1.162, 11.365, 8.073]], "H": [[6.547, 7.15, 10.324], [4.899, 3.711, 0.048], [1.863, 6.273, 7.656], [1.012, 9.111, 7.406], [9.883, 6.6, 10.852], [10.611, 7.245, 4.083], [4.807, 0.231, 10.767], [2.824, 1.372, 0.912], [10.624, 2.956, 4.847], [8.753, 2.939, 6.468], [8.858, 4.569, 4.032], [4.87, 1.203, 2.874], [1.473, 7.509, 10.392], [10.627, 5.036, 1.501], [2.764, 4.972, 10.288], [4.445, 6.987, 9.148], [8.699, 5.31, 0.404], [1.438, 3.24, 0.268], [3.293, 10.319, 7.486], [4.279, 8.317, 6.705], [4.8, 9.474, 9.485]], "Si": [[11.412, 10.352, 1.92], [8.137, 1.858, 3.067], [7.542, 11.101, 2.761], [2.644, 11.349, 4.426], [9.455, 2.4, 1.029], [9.465, 10.285, 6.12], [6.373, 10.449, 0.827], [3.023, 6.297, 1.196], [1.433, 1.793, 0.587], [10.056, 3.158, 9.484], [5.044, 0.885, 9.45], [2.196, 10.011, 2.595], [11.25, 1.226, 2.204], [5.035, 11.194, 4.905], [0.979, 0.456, 6.17], [6.298, 6.673, 3.931], [5.238, 4.484, 6.195], [10.184, 1.609, 4.39], [7.22, 9.162, 5.264], [9.316, 9.625, 2.911], [7.414, 4.551, 4.431], [11.354, 10.625, 11.014], [6.111, 1.753, 5.857], [3.596, 8.226, 2.26], [5.884, 8.785, 2.649], [2.396, 2.312, 4.299], [7.779, 2.389, 9.376], [7.999, 8.394, 1.305], [7.992, 9.716, 10.76], [3.228, 2.433, 7.368], [0.883, 3.357, 7.27], [4.545, 3.678, 4.044], [4.454, 5.647, 2.785], [9.693, 7.409, 7.884], [7.602, 6.44, 6.693]]}}, "run_times": ["melt and quenches on learned NEPs in LAMMPS, and an anneal on PET-MAD-S 1.6, 6 runs (113 to 115 atoms): 3,670 to 6,184 s each on 4 vCPUs (AMD EPYC, Intel Xeon).", "r²SCAN+rVV10 relaxation in VASP, 6 runs (113 to 115 atoms): 472 to 877 s each on 16 vCPUs (AMD EPYC, Intel Xeon).", "r²SCAN response to a field in VASP, 2 runs (113 to 115 atoms): 579 to 883 s each on 16 vCPUs (Intel Xeon).", "r²SCAN+rVV10 force constants in VASP (113 atoms): 891 s on 16 vCPUs (Intel Xeon).", "r²SCAN+rVV10 elastic constants in VASP, 6 runs (113 to 115 atoms): 620 to 1,086 s each on 16 vCPUs (AMD EPYC, Intel Xeon).", "HSE06 levels in VASP, 4 runs (113 to 115 atoms): 99 to 121 s each on 16 vCPUs (AMD EPYC, Intel Xeon).", "r²SCAN optical spectrum in VASP, 4 runs (113 to 115 atoms): 320 to 535 s each on 16 vCPUs (AMD EPYC, Intel Xeon).", "r²SCAN response to a field in VASP, with no result, 2 runs: 61 to 75 s each on 16 vCPUs (AMD EPYC).", "a step, with no result: 11,966 s on 16 vCPUs (AMD EPYC)."]}